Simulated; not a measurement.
{"film": "hydrogenated amorphous carbon (a-C:H) with 36% H", "gas": "CH₃OH", "bond": "C–C", "reaction": "C–C + CH₃OH → C–OCH₃ + H–C", "method": "Plane-wave PAW DFT in VASP 6.6.1, at Γ, in fixed periodic cells with one molecule and no spin. The learned potential PET-MAD, with D3(BJ), proposed paths from each bond's roomiest sides, chose the bonds that DFT repeats, and chose the optimiser's steps. r²SCAN+rVV10 converged every minimum and saddle on its own forces at 400 eV, and relaxed down both sides of each saddle. Vibrations, and the energies that an outcome or a doubt quotes, are also at those settings. The other energies are single points at those structures, at 600 eV and with harder PAW datasets for most non-metals, in r²SCAN+rVV10, r²SCAN, rev-vdW-DF2 and PBE0-D3(BJ), of which the last three may prefer other structures. The top and the products were also tried as a triplet and with opposed spins, in r²SCAN+rVV10.", "cells": "The film is modelled by 5 periodic cells, with no surface, which were chosen from 12 for a low energy and a wide gap. Each was built from chosen groups, with no dangling bond, by Wooten, Winer and Weaire's bond switching on our own rough springs, at a chosen 1.75 g/cm³, so its chemistry is assumed, and a deposited film has more defects. The learned potential PET-MAD-S 1.6 then relaxed each, with or without a brief anneal, and kept whichever of 20 or more local disturbances lowered it, and r²SCAN+rVV10 relaxed it to zero stress. This record uses 3 of them, with their atoms relaxed again in VASP.", "atoms_in_a_cell": {"C": 96, "H": 54}, "check_against_measurements": "These reactions missed our check against the literature, which is thin, and covers only H₂O and H₂ at Si–O, Ge–O, Si–Si and Si–N. With zero-point energies, r²SCAN+rVV10's lowest energies of reaction were 0.5 to 1.6 eV under four measured enthalpies, in silica, a sodium silicate and amorphous silicon, with one sign right. That mean error of 1.1 eV, or 530% of their size, misses both our first mark of 35% and the looser 0.3 eV that replaced it. Looking afterwards, we found each measured value between our lowest and typical ones, so these quickly made cells' most strained bonds are probably weaker than those that such measurements see. Only two of three measured orders were right, as H₂ came out harder to free from silicon than from its nitride. Two barriers met their mark of 25% on average, which says little: H₂'s release from silicon was 36% too high, and SiO₂'s typical barrier for H₂O matched a value that a model only extrapolates from the growth of cracks.", "known_errors": "In 14 such reactions of small molecules, all four functionals put the top too low against CCSD(T), by 0.16 to 0.23 eV on average (12 to 18%). So their agreement doesn't bound the error, and a rate may be 10³ to 10⁴ times too high at 25 °C, though tunnelling would raise the true one. Their energies of reaction were 0.03 to 0.05 eV off (4 to 8%). At 26 bonds in films, none of them a sulphide or selenide, our second DFT code agreed in r²SCAN+rVV10 to about 0.01 eV (1 to 2%). So did a 2×2×2 mesh, but for In₂O₃ and silicon's Si–Si, where it was 0.05 to 0.08 eV higher (3 to 13%). The search can miss the molecule's lowest pose near a bond, which leaves a barrier too low. The rest is by the learned potential. In a cell twice as wide, tops moved by 0.05 eV on average (3%) and products by 0.08 eV (13%), mostly down. The choice of random bonds leaves a typical value unsure by about 0.2 eV (11% of a top, and 27% of an energy of reaction), and a lowest value depends on these cells' few most strained bonds. In eight cases of silicon's compounds with no metal, a search with twice the effort moved no lowest or median top or energy of reaction by over 0.07 eV (7% of their mean size).", "definitions": "The molecule H–Y splits across one of the film's bonds M–X, to give M–Y and X–H. Here M is C, X is C, and Y is the molecule's O. Energies over the free gas include the strain of making room in a cell of fixed volume, which a surface would spare, and which can outweigh the bonds' own energies in a dense film or for a large molecule. The molecule reacts alone, inside the film. A second molecule, a surface, a charge or a radical can lower the barrier greatly. Other reactions, as where H goes to an atom that isn't bonded to M, weren't searched, and may be easier or end lower. These products too may lie lower once they have moved further apart. The top is the path's highest saddle, and the barrier counts from the lowest minimum found before it, which is usually the intact molecule near the bond or bound to M. Its way through the film to that minimum isn't included, and may be the slower step. The potential also proposed other forms of the molecule and of the products near the path's two ends, and the ways between those and the path weren't followed. The energy of reaction is that of the products' lowest form found. Where the film relaxed lower once the gas was taken away, energies count from that. Rates are for one bond, by harmonic transition-state theory, with no tunnelling or back reaction. Only the molecule, M, X and X's own H vibrate, none more softly than 60 cm⁻¹. A prefactor goes with the barrier as given, and so holds the zero-point term. The rate at 1 bar is the rate once there times the chance that a molecule is there, in equilibrium with an ideal gas, and free energies have each gas at 1 bar. The film needn't last at these temperatures.", "search": "The cells have 764 such bonds, counting each from both ends. The potential searched 24 at random, and 24 more whose tops or products were their cell's lowest in a quicker look at the rest. At the random ones it found no path at 8, other bonds reacting too or instead at 6, a saddle at 6 and products that didn't last at 4. Those counts aren't DFT's.", "summary_eV": {"the lowest top over the free gas": {"r²SCAN+rVV10": 1.7, "r²SCAN": 2.15, "rev-vdW-DF2": 1.62, "PBE0-D3(BJ)": 2.22, "note": "The path's stretches weren't all joined by saddles' own descents, so it may have a further hump."}, "the barrier at the bond with the lowest top": {"r²SCAN+rVV10": 2.34, "r²SCAN": 2.39, "rev-vdW-DF2": 2.21, "PBE0-D3(BJ)": 2.76, "note": "The path's stretches weren't all joined by saddles' own descents, so it may have a further hump."}, "the lowest energy of reaction": {"r²SCAN+rVV10": -1.1, "r²SCAN": -0.66, "rev-vdW-DF2": -0.97, "PBE0-D3(BJ)": -0.97}, "a typical top over the free gas": {"r²SCAN+rVV10": 5.54, "r²SCAN": 6.01, "rev-vdW-DF2": 5.5, "PBE0-D3(BJ)": 5.89, "note": "It's over 3 bonds. The potential found a path of this reaction's own at only 6 of 24 random bonds. A doubt at one of them: The path's stretches weren't all joined by saddles' own descents, so it may have a further hump. At the top, the gap nearly closes, so a single determinant may be unreliable."}, "a typical barrier": {"r²SCAN+rVV10": 5.08, "r²SCAN": 5.11, "rev-vdW-DF2": 4.9, "PBE0-D3(BJ)": 5.36, "note": "It's over 3 bonds. The potential found a path of this reaction's own at only 6 of 24 random bonds. A doubt at one of them: The path's stretches weren't all joined by saddles' own descents, so it may have a further hump. At the top, the gap nearly closes, so a single determinant may be unreliable."}, "a typical energy of reaction": {"r²SCAN+rVV10": 2.29, "r²SCAN": 2.73, "rev-vdW-DF2": 2.41, "PBE0-D3(BJ)": 2.39, "note": "It's over 3 bonds. The potential found a path of this reaction's own at only 6 of 24 random bonds."}}, "methods_agree_on": {"the sign of the lowest energy of reaction": true, "the sign of a typical energy of reaction": true, "the order of the bonds' tops": false, "the order of their energies of reaction": false}, "bonds": [{"cell": 1, "atoms_M_and_X": [29, 16], "chosen_for": "being typical", "no_result": "r²SCAN+rVV10 gave no result here. The search hadn't ended after 240 DFT calculations."}, {"cell": 1, "atoms_M_and_X": [82, 88], "chosen_for": "being typical", "outcome": "The path has one saddle. The barrier counts from another minimum of the molecule's, which lies 0.36 eV under the path's start.", "over_the_free_gas_and_the_bare_film_eV": {"before the top": {"r²SCAN+rVV10": 2.65, "r²SCAN": 3.11, "rev-vdW-DF2": 2.87, "PBE0-D3(BJ)": 2.66}, "top": {"r²SCAN+rVV10": 6.4, "r²SCAN": 6.88, "rev-vdW-DF2": 6.41, "PBE0-D3(BJ)": 6.75}, "products": {"r²SCAN+rVV10": 3.04, "r²SCAN": 3.51, "rev-vdW-DF2": 3.18, "PBE0-D3(BJ)": 3.18}}, "barrier_eV": {"r²SCAN+rVV10": 3.74, "r²SCAN": 3.76, "rev-vdW-DF2": 3.54, "PBE0-D3(BJ)": 4.1}, "r²SCAN+rVV10": {"zero-point_energies_to_add_eV": {"before the top": 0.18, "top": 0.07, "products": 0.2}, "top's_imaginary_wavenumber_with_the_rest_of_the_film_held_per_cm": 177, "bare_film": {"M's_neighbours_Å": "H 1.10, C 1.52, C 1.52, C 1.54", "X's_neighbours_Å": "H 1.09, C 1.54, C 1.56, C 1.57", "angles_at_X_from_M_degrees": [105, 106, 113], "distances_Å": {"M–X": 1.54}, "Bader_charges": {"M": 0.02, "X": 0.02}, "gap_at_Γ_eV": {"r²SCAN+rVV10": 2.74, "PBE0-D3(BJ)": 4.3}}, "before the top": {"distances_Å": {"M–X": 1.51, "M–Y": 2.73, "Y–H": 0.97, "X–H": 3.56}, "Bader_charges": {"M": 0.03, "X": 0.03, "Y": -1.17, "H": 0.6}, "Y's_neighbours_Å": "H 0.97, C 1.41", "gap_at_Γ_eV": {"r²SCAN+rVV10": 2.71, "PBE0-D3(BJ)": 4.26}}, "top": {"distances_Å": {"M–X": 2.57, "M–Y": 2.44, "Y–H": 1.9, "X–H": 1.1}, "Bader_charges": {"M": 0.03, "X": -0.03, "Y": -1.14, "H": 0.08}, "gap_at_Γ_eV": {"r²SCAN+rVV10": 1.12, "PBE0-D3(BJ)": 2.66}}, "products": {"distances_Å": {"M–X": 2.96, "M–Y": 1.39, "Y–H": 1.82, "X–H": 1.08}, "Bader_charges": {"M": 0.57, "X": -0.03, "Y": -1.17, "H": 0.08}, "Y's_neighbours_Å": "C 1.39, C 1.40", "gap_at_Γ_eV": {"r²SCAN+rVV10": 2.72, "PBE0-D3(BJ)": 4.28}}, "rates": {"25 °C": {"log10_prefactor_per_s": 14.3, "log10_rate_once_there_per_s": -49.0, "log10_rate_at_1_bar_per_s": -106.5, "its_range_over_the_methods": [-114.6, -106.5], "free_energy_of_reaction_eV": 3.83}, "400 °C": {"log10_prefactor_per_s": 13.5, "log10_rate_once_there_per_s": -14.6, "log10_rate_at_1_bar_per_s": -45.8, "its_range_over_the_methods": [-49.4, -45.8], "free_energy_of_reaction_eV": 4.64}, "900 °C": {"log10_prefactor_per_s": 13.2, "log10_rate_once_there_per_s": -2.9, "log10_rate_at_1_bar_per_s": -25.0, "its_range_over_the_methods": [-27.1, -25.0], "free_energy_of_reaction_eV": 5.7}}}}, {"cell": 2, "atoms_M_and_X": [11, 14], "chosen_for": "a low top", "outcome": "The path has one saddle. The barrier counts from another minimum of the molecule's, which lies 0.05 eV under the path's start. The products' lowest form is 0.33 eV under the path's own end. M and X stay bonded in the products.", "over_the_free_gas_and_the_bare_film_eV": {"before the top": {"r²SCAN+rVV10": -0.63, "r²SCAN": -0.21, "rev-vdW-DF2": -0.54, "PBE0-D3(BJ)": -0.54}}, "r²SCAN+rVV10": {"zero-point_energies_to_add_eV": {"before the top": 0.05, "top": 0.01, "products": 0.04}, "top's_imaginary_wavenumber_with_the_rest_of_the_film_held_per_cm": 340, "bare_film": {"M's_neighbours_Å": "C 1.36, C 1.44, C 1.55", "X's_neighbours_Å": "C 1.35, C 1.44, C 1.48", "angles_at_X_from_M_degrees": [111, 128], "distances_Å": {"M–X": 1.44}, "Bader_charges": {"M": -0.15, "X": 0.07}, "gap_at_Γ_eV": {"r²SCAN+rVV10": 2.04, "PBE0-D3(BJ)": 3.52}}, "before the top": {"distances_Å": {"M–X": 1.44, "M–Y": 3.5, "Y–H": 0.97, "X–H": 2.95}, "Bader_charges": {"M": -0.16, "X": 0.03, "Y": -1.16, "H": 0.58}, "Y's_neighbours_Å": "H 0.97, C 1.42", "gap_at_Γ_eV": {"r²SCAN+rVV10": 2.03, "PBE0-D3(BJ)": 3.5}}, "top": {"distances_Å": {"M–X": 1.53, "M–Y": 1.72, "Y–H": 2.14, "X–H": 1.09}, "Bader_charges": {"M": 0.18, "X": 0.0, "Y": -0.99, "H": 0.07}, "gap_at_Γ_eV": {"r²SCAN+rVV10": 0.14, "PBE0-D3(BJ)": 1.03}}, "products": {"distances_Å": {"M–X": 1.52, "M–Y": 1.48, "Y–H": 3.34, "X–H": 1.14}, "Bader_charges": {"M": 0.46, "X": -0.01, "Y": -1.07, "H": 0.03}, "Y's_neighbours_Å": "C 1.43, C 1.48", "gap_at_Γ_eV": {"r²SCAN+rVV10": 0.29, "PBE0-D3(BJ)": 1.21}}, "atoms_about_M_at_the_top_Å": "C(M) 0.00 0.00 0.00; C -0.71 0.95 0.81; C(X) 0.66 -1.22 0.66; C -0.48 -0.46 -1.43; O(Y) 1.42 0.88 -0.42; H(H) 1.72 -0.95 0.67; H 0.16 0.09 -2.15; H -0.96 1.85 -1.02; C 0.47 -2.30 -0.29; C -0.13 -1.92 -1.43; C -1.53 1.91 -0.08; C -0.52 0.84 2.30; C 2.45 0.18 -1.09; H 2.17 -0.86 -1.34; C 0.44 -1.72 2.11; H -2.77 0.15 0.16; C -1.87 -0.42 -2.05; C -0.32 -0.63 2.80; H 0.40 1.41 2.59; H 0.79 3.01 0.75; H 2.32 0.09 2.32; H 1.77 2.52 -1.40; H 3.37 0.14 -0.48; H 2.68 0.67 -2.04; C 0.85 -3.67 0.03; C 1.88 -2.00 2.60; C -0.20 -3.19 2.29; C 2.66 -0.76 2.94; C 2.70 -2.65 1.46; H 3.35 -2.72 -0.98; C 2.28 -3.78 0.57; C 3.86 -2.00 1.32; C 4.07 -1.11 2.50", "rates": {"25 °C": {"log10_prefactor_per_s": 12.3, "its_range_over_the_methods": [-56.4, -44.1]}, "400 °C": {"log10_prefactor_per_s": 11.9, "its_range_over_the_methods": [-22.7, -17.2]}, "900 °C": {"log10_prefactor_per_s": 11.7, "its_range_over_the_methods": [-11.2, -8.0]}}}, "doubts": ["Some of these results are doubtful; see the notes after them."], "notes_on_the_results": {"doubts": ["The path's own end is only 0.04 eV under its top, so the way on to the products' lowest form may pass higher.", "At the top, the gap nearly closes, so a single determinant may be unreliable.", "In the products, the gap nearly closes, so a single determinant may be unreliable."]}}, {"cell": 2, "atoms_M_and_X": [31, 40], "chosen_for": "being typical", "outcome": "The path has one saddle. The barrier counts from another minimum of the molecule's, which lies 2.76 eV under the path's start. The products' lowest form is 1.57 eV under the path's own end.", "over_the_free_gas_and_the_bare_film_eV": {"before the top": {"r²SCAN+rVV10": -0.63, "r²SCAN": -0.21, "rev-vdW-DF2": -0.54, "PBE0-D3(BJ)": -0.54}, "top": {"r²SCAN+rVV10": 6.46, "r²SCAN": 6.93, "rev-vdW-DF2": 6.37, "PBE0-D3(BJ)": 6.66}, "products": {"r²SCAN+rVV10": 1.24, "r²SCAN": 1.65, "rev-vdW-DF2": 1.33, "PBE0-D3(BJ)": 1.35}}, "barrier_eV": {"r²SCAN+rVV10": 7.08, "r²SCAN": 7.14, "rev-vdW-DF2": 6.91, "PBE0-D3(BJ)": 7.2}, "r²SCAN+rVV10": {"zero-point_energies_to_add_eV": {"before the top": 0.04, "top": 0.03, "products": 0.12}, "top's_imaginary_wavenumber_with_the_rest_of_the_film_held_per_cm": 1040, "bare_film": {"M's_neighbours_Å": "H 1.09, C 1.33, C 1.49", "X's_neighbours_Å": "C 1.49, C 1.56, C 1.57, C 1.60", "angles_at_X_from_M_degrees": [110, 113, 115], "distances_Å": {"M–X": 1.49}, "Bader_charges": {"M": -0.17, "X": 0.02}, "gap_at_Γ_eV": {"r²SCAN+rVV10": 2.04, "PBE0-D3(BJ)": 3.52}}, "before the top": {"distances_Å": {"M–X": 1.49, "M–Y": 4.87, "Y–H": 0.97, "X–H": 5.32}, "Bader_charges": {"M": 0.03, "X": 0.02, "Y": -1.18, "H": 0.6}, "Y's_neighbours_Å": "H 0.97, C 1.42", "gap_at_Γ_eV": {"r²SCAN+rVV10": 2.03, "PBE0-D3(BJ)": 3.5}}, "top": {"distances_Å": {"M–X": 2.0, "M–Y": 1.51, "Y–H": 1.07, "X–H": 1.66}, "Bader_charges": {"M": 0.14, "X": -0.22, "Y": -1.1, "H": 0.58}, "gap_at_Γ_eV": {"r²SCAN+rVV10": 1.14, "PBE0-D3(BJ)": 2.61}}, "products": {"distances_Å": {"M–X": 3.22, "M–Y": 1.36, "Y–H": 3.56, "X–H": 1.09}, "Bader_charges": {"M": 0.3, "X": 0.01, "Y": -1.14, "H": 0.0}, "Y's_neighbours_Å": "C 1.36, C 1.42", "gap_at_Γ_eV": {"r²SCAN+rVV10": 2.03, "PBE0-D3(BJ)": 3.51}}, "rates": {"25 °C": {"log10_prefactor_per_s": 11.2, "log10_rate_once_there_per_s": -108.6, "log10_rate_at_1_bar_per_s": -108.6, "its_range_over_the_methods": [-114.9, -105.8], "free_energy_of_reaction_eV": 1.92}, "400 °C": {"log10_prefactor_per_s": 10.7, "log10_rate_once_there_per_s": -42.3, "log10_rate_at_1_bar_per_s": -45.9, "its_range_over_the_methods": [-49.4, -45.2], "free_energy_of_reaction_eV": 2.64}, "900 °C": {"log10_prefactor_per_s": 10.5, "log10_rate_once_there_per_s": -19.9, "log10_rate_at_1_bar_per_s": -25.0, "its_range_over_the_methods": [-27.0, -24.6], "free_energy_of_reaction_eV": 3.58}}}}, {"cell": 2, "atoms_M_and_X": [76, 42], "chosen_for": "being typical", "outcome": "The path has 3 saddles. On the way H rests on another atom than X. The barrier counts from another minimum of the molecule's, which lies 0.05 eV under the path's start.", "over_the_free_gas_and_the_bare_film_eV": {"before the top": {"r²SCAN+rVV10": -0.63, "r²SCAN": -0.21, "rev-vdW-DF2": -0.54, "PBE0-D3(BJ)": -0.54}, "top": {"r²SCAN+rVV10": 3.78, "r²SCAN": 4.23, "rev-vdW-DF2": 3.72, "PBE0-D3(BJ)": 4.25}, "products": {"r²SCAN+rVV10": 2.59, "r²SCAN": 3.02, "rev-vdW-DF2": 2.72, "PBE0-D3(BJ)": 2.64}}, "barrier_eV": {"r²SCAN+rVV10": 4.41, "r²SCAN": 4.44, "rev-vdW-DF2": 4.26, "PBE0-D3(BJ)": 4.79}, "r²SCAN+rVV10": {"zero-point_energies_to_add_eV": {"before the top": 0.04, "top": 0.04, "products": 0.16}, "top's_imaginary_wavenumber_with_the_rest_of_the_film_held_per_cm": 83, "each_step's_start,_saddle_and_end_over_the_path's_start,_at_the_search's_settings,_eV": [[0.0, 3.96, 3.59], [3.59, 3.76, 3.63], [3.74, 4.35, 3.19]], "bare_film": {"M's_neighbours_Å": "H 1.10, C 1.49, C 1.55, C 1.57", "X's_neighbours_Å": "C 1.50, C 1.56, C 1.57, C 1.59", "angles_at_X_from_M_degrees": [96, 112, 117], "distances_Å": {"M–X": 1.57}, "Bader_charges": {"M": 0.01, "X": 0.03}, "gap_at_Γ_eV": {"r²SCAN+rVV10": 2.04, "PBE0-D3(BJ)": 3.52}}, "before the top": {"distances_Å": {"M–X": 1.57, "M–Y": 4.69, "Y–H": 0.97, "X–H": 5.05}, "Bader_charges": {"M": 0.02, "X": 0.02, "Y": -1.17, "H": 0.59}, "Y's_neighbours_Å": "H 0.97, C 1.43", "gap_at_Γ_eV": {"r²SCAN+rVV10": 2.03, "PBE0-D3(BJ)": 3.5}}, "top": {"distances_Å": {"M–X": 2.76, "M–Y": 2.23, "Y–H": 2.18, "X–H": 1.08}, "Bader_charges": {"M": 0.01, "X": 0.03, "Y": -1.0, "H": 0.03}, "gap_at_Γ_eV": {"r²SCAN+rVV10": 0.49, "PBE0-D3(BJ)": 1.75}}, "products": {"distances_Å": {"M–X": 2.78, "M–Y": 1.43, "Y–H": 1.97, "X–H": 1.07}, "Bader_charges": {"M": 0.49, "X": 0.07, "Y": -1.11, "H": -0.01}, "Y's_neighbours_Å": "C 1.41, C 1.43", "gap_at_Γ_eV": {"r²SCAN+rVV10": 1.94, "PBE0-D3(BJ)": 3.43}}, "rates": {"25 °C": {"log10_prefactor_per_s": 11.3, "log10_rate_once_there_per_s": -63.3, "log10_rate_at_1_bar_per_s": -63.3, "its_range_over_the_methods": [-69.9, -61.0], "free_energy_of_reaction_eV": 3.33}, "400 °C": {"log10_prefactor_per_s": 10.9, "log10_rate_once_there_per_s": -22.1, "log10_rate_at_1_bar_per_s": -25.6, "its_range_over_the_methods": [-29.1, -25.1], "free_energy_of_reaction_eV": 4.11}, "900 °C": {"log10_prefactor_per_s": 10.8, "log10_rate_once_there_per_s": -8.2, "log10_rate_at_1_bar_per_s": -13.2, "its_range_over_the_methods": [-15.2, -12.9], "free_energy_of_reaction_eV": 5.12}}}, "doubts": ["Some of these results are doubtful; see the notes after them."], "notes_on_the_results": {"doubts": ["The path's stretches weren't all joined by saddles' own descents, so it may have a further hump.", "At the top, the gap nearly closes, so a single determinant may be unreliable."]}}, {"cell": 3, "atoms_M_and_X": [33, 45], "chosen_for": "low products", "outcome": "The path has 3 saddles. On the way H rests on another atom than X. The barrier counts from another minimum of the molecule's, which lies 0.08 eV under the path's start. The products' lowest form is 0.92 eV under the path's own end.", "over_the_free_gas_and_the_bare_film_eV": {"before the top": {"r²SCAN+rVV10": -0.66, "r²SCAN": -0.25, "rev-vdW-DF2": -0.58, "PBE0-D3(BJ)": -0.56}, "top": {"r²SCAN+rVV10": 2.2, "r²SCAN": 2.65, "rev-vdW-DF2": 2.14, "PBE0-D3(BJ)": 2.62}, "products": {"r²SCAN+rVV10": -1.1, "r²SCAN": -0.66, "rev-vdW-DF2": -0.97, "PBE0-D3(BJ)": -0.97}}, "barrier_eV": {"r²SCAN+rVV10": 2.86, "r²SCAN": 2.9, "rev-vdW-DF2": 2.72, "PBE0-D3(BJ)": 3.18}, "r²SCAN+rVV10": {"zero-point_energies_to_add_eV": {"before the top": 0.03, "top": -0.18, "products": 0.13}, "top's_imaginary_wavenumber_with_the_rest_of_the_film_held_per_cm": 496, "each_step's_start,_saddle_and_end_over_the_path's_start,_at_the_search's_settings,_eV": [[0.0, 2.76, 1.11], [0.0, 2.39, 1.61], [1.61, 2.72, 0.41]], "bare_film": {"M's_neighbours_Å": "H 1.09, C 1.37, C 1.58", "X's_neighbours_Å": "C 1.55, C 1.58, C 1.60, C 1.62", "angles_at_X_from_M_degrees": [91, 113, 133], "distances_Å": {"M–X": 1.58}, "Bader_charges": {"M": -0.1, "X": -0.02}, "gap_at_Γ_eV": {"r²SCAN+rVV10": 2.22, "PBE0-D3(BJ)": 3.67}}, "before the top": {"distances_Å": {"M–X": 1.58, "M–Y": 3.29, "Y–H": 0.97, "X–H": 4.46}, "Bader_charges": {"M": 0.04, "X": -0.02, "Y": -1.17, "H": 0.61}, "Y's_neighbours_Å": "H 0.97, C 1.42", "gap_at_Γ_eV": {"r²SCAN+rVV10": 2.21, "PBE0-D3(BJ)": 3.67}}, "top": {"distances_Å": {"M–X": 2.26, "M–Y": 2.59, "Y–H": 1.8, "X–H": 1.51}, "Bader_charges": {"M": -0.24, "X": -0.01, "Y": -1.2, "H": 0.15}, "other_bonds_changed": {"made": {"C(M)–H(H)": 1}}, "gap_at_Γ_eV": {"r²SCAN+rVV10": 1.21, "PBE0-D3(BJ)": 2.95}}, "products": {"distances_Å": {"M–X": 2.71, "M–Y": 1.39, "Y–H": 2.75, "X–H": 1.08}, "Bader_charges": {"M": 0.26, "X": 0.01, "Y": -1.14, "H": -0.01}, "Y's_neighbours_Å": "C 1.39, C 1.43", "gap_at_Γ_eV": {"r²SCAN+rVV10": 2.16, "PBE0-D3(BJ)": 3.62}}, "rates": {"25 °C": {"log10_prefactor_per_s": 15.6, "log10_rate_once_there_per_s": -32.8, "log10_rate_at_1_bar_per_s": -32.8, "its_range_over_the_methods": [-38.3, -30.4], "free_energy_of_reaction_eV": -0.42}, "400 °C": {"log10_prefactor_per_s": 13.7, "log10_rate_once_there_per_s": -7.7, "log10_rate_at_1_bar_per_s": -10.5, "its_range_over_the_methods": [-13.8, -10.0], "free_energy_of_reaction_eV": 0.32}, "900 °C": {"log10_prefactor_per_s": 13.2, "log10_rate_once_there_per_s": 0.9, "log10_rate_at_1_bar_per_s": -3.5, "its_range_over_the_methods": [-5.5, -3.3], "free_energy_of_reaction_eV": 1.26}}}, "doubts": ["Some of these results are doubtful; see the notes after them."], "notes_on_the_results": {"doubts": ["The path's stretches weren't all joined by saddles' own descents, so it may have a further hump."]}}, {"cell": 3, "atoms_M_and_X": [45, 33], "chosen_for": "a low top", "outcome": "The path has one saddle.", "over_the_free_gas_and_the_bare_film_eV": {"before the top": {"r²SCAN+rVV10": -0.65, "r²SCAN": -0.24, "rev-vdW-DF2": -0.58, "PBE0-D3(BJ)": -0.54}, "top": {"r²SCAN+rVV10": 1.7, "r²SCAN": 2.15, "rev-vdW-DF2": 1.62, "PBE0-D3(BJ)": 2.22}, "products": {"r²SCAN+rVV10": 0.29, "r²SCAN": 0.75, "rev-vdW-DF2": 0.42, "PBE0-D3(BJ)": 0.41}}, "barrier_eV": {"r²SCAN+rVV10": 2.34, "r²SCAN": 2.39, "rev-vdW-DF2": 2.21, "PBE0-D3(BJ)": 2.76}, "r²SCAN+rVV10": {"zero-point_energies_to_add_eV": {"before the top": 0.02, "top": -0.07, "products": 0.15}, "top's_imaginary_wavenumber_with_the_rest_of_the_film_held_per_cm": 195, "bare_film": {"M's_neighbours_Å": "C 1.55, C 1.58, C 1.60, C 1.62", "X's_neighbours_Å": "H 1.09, C 1.37, C 1.58", "angles_at_X_from_M_degrees": [110, 125], "distances_Å": {"M–X": 1.58}, "Bader_charges": {"M": -0.02, "X": -0.1}, "gap_at_Γ_eV": {"r²SCAN+rVV10": 2.22, "PBE0-D3(BJ)": 3.67}}, "before the top": {"distances_Å": {"M–X": 1.58, "M–Y": 4.64, "Y–H": 0.97, "X–H": 2.54}, "Bader_charges": {"M": -0.01, "X": 0.03, "Y": -1.17, "H": 0.6}, "Y's_neighbours_Å": "H 0.97, C 1.43", "gap_at_Γ_eV": {"r²SCAN+rVV10": 2.21, "PBE0-D3(BJ)": 3.67}}, "top": {"distances_Å": {"M–X": 2.29, "M–Y": 2.87, "Y–H": 2.29, "X–H": 1.08}, "Bader_charges": {"M": 0.01, "X": -0.02, "Y": -1.11, "H": 0.08}, "gap_at_Γ_eV": {"r²SCAN+rVV10": 0.73, "PBE0-D3(BJ)": 2.05}}, "products": {"distances_Å": {"M–X": 2.8, "M–Y": 1.45, "Y–H": 2.6, "X–H": 1.08}, "Bader_charges": {"M": 0.48, "X": -0.15, "Y": -1.13, "H": -0.04}, "Y's_neighbours_Å": "C 1.41, C 1.45", "gap_at_Γ_eV": {"r²SCAN+rVV10": 1.84, "PBE0-D3(BJ)": 3.37}}, "rates": {"25 °C": {"log10_prefactor_per_s": 13.5, "log10_rate_once_there_per_s": -26.1, "log10_rate_at_1_bar_per_s": -26.1, "its_range_over_the_methods": [-33.3, -23.8], "free_energy_of_reaction_eV": 1.01}, "400 °C": {"log10_prefactor_per_s": 12.7, "log10_rate_once_there_per_s": -4.9, "log10_rate_at_1_bar_per_s": -7.4, "its_range_over_the_methods": [-11.4, -6.9], "free_energy_of_reaction_eV": 1.77}, "900 °C": {"log10_prefactor_per_s": 12.4, "log10_rate_once_there_per_s": 2.4, "log10_rate_at_1_bar_per_s": -1.8, "its_range_over_the_methods": [-4.1, -1.5], "free_energy_of_reaction_eV": 2.76}}}, "doubts": ["Some of these results are doubtful; see the notes after them."], "notes_on_the_results": {"doubts": ["The path's stretches weren't all joined by saddles' own descents, so it may have a further hump."]}}, {"cell": 3, "atoms_M_and_X": [95, 14], "chosen_for": "being typical", "no_result": "r²SCAN+rVV10 gave no result here. The search hadn't ended after 240 DFT calculations."}], "run_times": ["r²SCAN+rVV10 relaxation of the film alone, in VASP, 3 runs (150 atoms): 166 to 222 s each on 16 vCPUs (AMD EPYC).", "a search for the reaction's paths with the learned potential PET-MAD and D3(BJ), 3 runs (156 atoms): 12,675 to 24,197 s each on 8 vCPUs (AMD EPYC, Intel Xeon).", "r²SCAN+rVV10 search for the saddle and its two sides, in VASP, with the learned potential PET-MAD choosing the steps, 8 runs (156 atoms): 1,622 to 11,035 s each on 16 vCPUs (AMD EPYC).", "r²SCAN+rVV10 relaxation of the products, in VASP, with the learned potential PET-MAD choosing the steps, 8 runs (156 atoms): 158 to 321 s each on 16 vCPUs (AMD EPYC, Intel Xeon).", "single points in r²SCAN+rVV10, then rev-vdW-DF2, then r²SCAN, then PBE0-D3(BJ), in VASP, 22 runs (6 to 156 atoms): 226 to 1,504 s each on 16 vCPUs (AMD EPYC, Intel Xeon).", "r²SCAN+rVV10 vibrations of the reacting atoms, by finite differences, in VASP, 24 runs (150 to 156 atoms): 485 to 6,332 s each on 16 vCPUs (AMD EPYC, Intel Xeon).", "r²SCAN+rVV10 single points with no spin, opposed spins and as a triplet, in VASP, 12 runs (156 atoms): 300 to 1,381 s each on 16 vCPUs (AMD EPYC, Intel Xeon).", "r²SCAN+rVV10 single points with no spin, as a triplet and with opposed spins on the triplet's largest moments, in VASP, 3 runs (156 atoms): 683 to 1,107 s each on 16 vCPUs (AMD EPYC, Intel Xeon).", "r²SCAN+rVV10 relaxation of the film once the gas is taken out, in VASP, with the learned potential PET-MAD choosing the steps, 6 runs (150 atoms): 157 to 299 s each on 16 vCPUs (AMD EPYC, Intel Xeon).", "r²SCAN+rVV10 relaxation and vibrations of the free gas, in VASP (6 atoms): 964 s on 16 vCPUs (AMD EPYC)."]}